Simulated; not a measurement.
{"formula": "LiSrInO3", "space_group": "P2_1/m", "property": "Bader charges", "method": {"name": "r²SCAN, with Bader's analysis of the density", "program": "our DFT code", "known_error": "In our tests on over 100 crystals, our DFT code's and VASP's mean charges of an element differed by 0.01 e in the median, and by about 0.3 e at most, in perchlorates, where our DFT code's match a calculation with all the electrons."}, "notes": ["Sites are numbered by element in the order of the structure's list, and are given only where an element's atoms differ by 0.05 e or more.", "A Bader charge is not an oxidation state: in a salt it's usually smaller, and in an alloy it also counts how the atoms share the space.", "Our own script averages the atoms' charges, and gives any maximum of the density on a bond between two like atoms of a non-metal or metalloid to those atoms.", "The remaining notes are on the crystal's structure and ground state.", "The gap in r²SCAN is typically 20 to 30% too narrow, by our tests."], "values": {"mean_charges_e": {"Li": 0.86, "Sr": 1.6, "In": 1.85, "O": -1.44}, "charges_of_unlike_sites_e": {"O1": -1.44, "O2": -1.36, "O3": -1.51}, "mean_basin_volumes_Å3": {"Li": 2.5, "Sr": 16.9, "In": 12.2, "O": 15.5}}, "structure": {"cell": {"a": 6.9, "b": 3.321, "c": 7.061, "beta": 104.86}, "sites": [["Li", "2e", 0.0878, 0.25, 0.0921], ["Sr", "2e", 0.1952, 0.25, 0.7363], ["In", "2e", 0.6688, 0.25, 0.6664], ["O", "2e", 0.1217, 0.25, 0.363], ["O", "2e", 0.5517, 0.25, 0.3445], ["O", "2e", 0.8088, 0.25, 0.9758]], "relaxed_in": "r²SCAN", "starting_structure": "a calculated one from the Alexandria database"}, "ground_state": {"method": "r²SCAN", "program": "our DFT code", "energy_above_hull_meV_per_atom": 29, "magnetic_order": "none"}, "run_times": {"this_property": ["Our DFT code, r²SCAN single point with Bader charges (12 atoms, 252 k-points): 33 s on 4 vCPUs (Intel Xeon)."]}}